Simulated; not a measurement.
{"formula": "SrAuAs2", "space_group": "Cmcm", "property": "plasma frequency and Fermi velocity", "method": {"name": "r²SCAN", "program": "The DFT code and BoltzTraP2 26.3.1", "known_error": "In our tests on 28 metals, its plasma frequencies missed the measured ones by 13% in the median and were mostly too high, most of all in the magnets Fe and FeSn, at 1.7 and 2.6 times the measured."}, "notes": ["BoltzTraP2 interpolated the bands from 192 irreducible k-points. The sums over the Fermi surface are at 300 K, without spin–orbit coupling. The plasma frequency is Drude's, unscreened. All electrons are taken to have one mean free path λ, which isn't calculated. Correlations that make electrons heavier are left out."], "values": {"plasma_frequency_eV": 5.23, "rms_fermi_velocity_1e5_m_per_s": 8.0, "resistivity_times_mean_free_path_1e-16_ohm_m2": 15.6, "lowest_plasma_frequency_eV": 1.94, "highest_plasma_frequency_eV": 7.39, "resistivity_times_mean_free_path_along_best_axis_1e-16_ohm_m2": 8.56, "resistivity_times_mean_free_path_along_worst_axis_1e-16_ohm_m2": 75.3}, "structure": {"cell": {"a": 4.515, "b": 17.159, "c": 4.877}, "sites": [["Sr", "4c", 0, 0.1059, 0.25], ["Au", "4c", 0, 0.3241, 0.25], ["As", "4c", 0, 0.4733, 0.25], ["As", "4c", 0, 0.7459, 0.25]], "relaxed_in": "r²SCAN", "starting_structure": "a calculated one from the Alexandria database"}, "ground_state": {"method": "r²SCAN", "program": "dft", "energy_above_hull_meV_per_atom": 122, "magnetic_order": "none"}, "notes_on_the_results": {"notes": ["The plasma frequency is 7.39 eV along c, 4.87 along a and 1.94 along b, with a root mean square of 5.23. On their own k-mesh, these sums have 0.39 states per eV and atom at the Fermi level.", "The resistivity times λ is 8.56 × 10⁻¹⁶ Ω m² along c, 16.0 along a and 75.3 along b, with a harmonic mean of 15.6."]}, "run_times": {"this_property": ["r²SCAN single point with band energies (8 atoms, 216 k-points, bands at 84 k-points): 31 s on 4 vCPUs (Intel Xeon).", "r²SCAN single point with band energies, 2 runs (8 atoms, 216 k-points): 7 s (bands at 192 k-points) and 14 s (bands at 320 k-points) on 16 vCPUs (AMD EPYC).", "BoltzTraP2, band interpolation and Boltzmann transport, 2 runs (8 atoms, 5 bands): 7 s (84 irreducible k-points) and 7 s (192 irreducible k-points) on 4 vCPUs (AMD EPYC).", "Together these used 8.6 vCPU-minutes."]}}